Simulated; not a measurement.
{"material": "amorphous Zr₀.₆Mg₀.₄O₁.₃₇N₀.₁₅ on InGaAs₂", "family": "amorphous insulators on silicon, germanium and other cubic channels", "design": {"channel": "InGaAs2", "host": "Zr", "guest": "Mg", "share": 0.4, "nitrogen": 0.1}, "what": "one cell of amorphous Zr₀.₆Mg₀.₄O₁.₃₇N₀.₁₅", "formula": "Mg17Zr26N6O60", "method": "Quenched from the melt with the learned potential PET-MAD, which also gave the vibrations, and relaxed with its cell in r²SCAN (our DFT code). The gap with vibrations is from one snapshot, so its difference from the gap at rest is noisy. A gap is at Γ. It passes over one filled level for every 20 anions, and up to as many empty ones that are spread over fewer than ten atoms. The optical permittivity is from r²SCAN in VASP.", "check_against_measurements": {"summary": "This method failed its check, against internal photoemission from one group on 12 channels and photoemission from seven groups on silicon. Between channels, a change in the insulator's conduction edge over the channel's valence edge was 0.68 eV off (root mean square), where 0.5 was allowed and predicting no change gives 0.70. A change of insulator was 0.69 eV off for electrons, against 0.64, and 0.87 for holes, against 0.92. Without silica, both were about twice as far off as predicting no change. Against internal photoemission, the conduction edges of insulators other than silica lay 0.5 eV too low on silicon, on average, and 0.5 eV too high on germanium. Barriers for holes were 0.7 eV too high on average, and Al₂O₃'s and HfO₂'s on silicon 0.9 to 2.3 eV too high. Nine of the alloy channels weren't compared, SiGe among them. The channel's gap, which the barrier for electrons subtracts, is unchecked, as are the density, the permittivity and the bonds.", "properties": {}}, "caveats": ["By our own rule, a cell is partly crystallised if its cations' strongest Bragg peak is over half a perfect crystal's. Glassy ones have 0.15 to 0.4 of it, and some lie between.", "The hybrid's gaps of these glasses can miss those of real films by about 2 eV either way. Silica's is 9.9 eV against a measured 8.9 (Afanas'ev and Stesmans, 2000)."], "quench_ps": 14.1, "partly_crystallised": false, "density_g_cm3": 4.502, "optical_permittivity_zz": 4.15, "gap_ev": {"r2scan": 3.942, "hse06": 4.824, "dielectric_dependent_pbe0": 5.49, "dielectric_dependent_pbe0_with_vibrations": 5.102}, "cations": {"Mg": {"anions_around": 4.824, "median_bond_angstrom": 2.036}, "Zr": {"anions_around": 6.038, "median_bond_angstrom": 2.121}}, "largest_force_left_ev_angstrom": 0.059, "structure_from_learned_potential": {"lattice_angstrom": [[11.229, 0.0, 0.0], [0.0, 11.229, 0.0], [0.0, 0.0, 11.229]], "sites_fractional": [["Mg", 0.7971, 0.0526, 0.4704], ["O", 0.3829, 0.9654, 0.4001], ["O", 0.7393, 0.2286, 0.4002], ["Zr", 0.3333, 0.3762, 0.3708], ["Zr", 0.1076, 0.3449, 0.6274], ["O", 0.8453, 0.2952, 0.9399], ["N", 0.3293, 0.1951, 0.3713], ["Zr", 0.6166, 0.9918, 0.0546], ["Zr", 0.9721, 0.7969, 0.4778], ["O", 0.5602, 0.0441, 0.2195], ["O", 0.9473, 0.3802, 0.7414], ["O", 0.1202, 0.0371, 0.4347], ["N", 0.4996, 0.2496, 0.5646], ["Zr", 0.3707, 0.5898, 0.5651], ["O", 0.1322, 0.8201, 0.5734], ["Zr", 0.2341, 0.8304, 0.741], ["Zr", 0.6203, 0.3616, 0.4653], ["Zr", 0.3937, 0.7828, 0.0056], ["O", 0.9745, 0.4049, 0.5045], ["O", 0.5117, 0.9975, 0.6027], ["O", 0.5956, 0.8097, 0.9719], ["O", 0.5064, 0.2908, 0.2479], ["O", 0.0687, 0.3028, 0.0621], ["Zr", 0.8755, 0.5097, 0.6197], ["Zr", 0.3874, 0.1046, 0.2222], ["O", 0.5293, 0.7234, 0.5958], ["Mg", 0.7739, 0.7567, 0.0171], ["O", 0.266, 0.9804, 0.6331], ["O", 0.8112, 0.715, 0.4256], ["O", 0.7398, 0.8163, 0.7604], ["N", 0.8818, 0.0565, 0.8531], ["Zr", 0.7479, 0.5233, 0.1865], ["Zr", 0.5772, 0.7509, 0.782], ["Zr", 0.5153, 0.8621, 0.4676], ["Zr", 0.3694, 0.0725, 0.9128], ["Mg", 0.3536, 0.3228, 0.6887], ["Mg", 0.2355, 0.8797, 0.45], ["O", 0.873, 0.5833, 0.7893], ["O", 0.7704, 0.5425, 0.0006], ["Zr", 0.9074, 0.4665, 0.9106], ["O", 0.3441, 0.4785, 0.2214], ["Mg", 0.1689, 0.1594, 0.0582], ["O", 0.2166, 0.7523, 0.9332], ["O", 0.2827, 0.6639, 0.7054], ["Zr", 0.165, 0.4461, 0.1284], ["Mg", 0.3138, 0.532, 0.8369], ["O", 0.2056, 0.4064, 0.7547], ["O", 0.5709, 0.5338, 0.1408], ["O", 0.7481, 0.109, 0.6397], ["Mg", 0.6501, 0.1874, 0.2536], ["Mg", 0.591, 0.553, 0.9656], ["O", 0.7521, 0.9014, 0.1226], ["Mg", 0.2337, 0.7085, 0.2819], ["O", 0.0661, 0.892, 0.7748], ["N", 0.9167, 0.9399, 0.5734], ["Mg", 0.4702, 0.6145, 0.2643], ["O", 0.809, 0.6876, 0.1814], ["O", 0.4021, 0.1745, 0.7705], ["O", 0.4427, 0.6423, 0.9107], ["O", 0.1103, 0.8225, 0.337], ["Zr", 0.0752, 0.0195, 0.6098], ["Zr", 0.5746, 0.1449, 0.6978], ["O", 0.866, 0.3831, 0.1976], ["O", 0.0677, 0.8684, 0.1071], ["O", 0.5845, 0.7336, 0.3439], ["Zr", 0.0118, 0.9645, 0.936], ["O", 0.9712, 0.1766, 0.2876], ["Zr", 0.0447, 0.9791, 0.2509], ["Mg", 0.9121, 0.7482, 0.7599], ["N", 0.3592, 0.1986, 0.0595], ["O", 0.6672, 0.9406, 0.4208], ["O", 0.4268, 0.9623, 0.0572], ["O", 0.9989, 0.0749, 0.0841], ["O", 0.7245, 0.1648, 0.0972], ["Zr", 0.4384, 0.3703, 0.0881], ["O", 0.8917, 0.9282, 0.3357], ["Mg", 0.6662, 0.2471, 0.9471], ["Mg", 0.8952, 0.3215, 0.3663], ["O", 0.2017, 0.0705, 0.2093], ["Mg", 0.6633, 0.6198, 0.4665], ["N", 0.702, 0.4712, 0.584], ["Mg", 0.1459, 0.1891, 0.3413], ["O", 0.1643, 0.3576, 0.2908], ["O", 0.0043, 0.1833, 0.6492], ["O", 0.5785, 0.0873, 0.9], ["O", 0.6371, 0.5966, 0.8037], ["Zr", 0.7466, 0.8246, 0.2949], ["O", 0.4348, 0.4771, 0.7009], ["O", 0.2304, 0.2213, 0.5916], ["Zr", 0.3646, 0.1092, 0.53], ["O", 0.3902, 0.8854, 0.8317], ["O", 0.1276, 0.6158, 0.1831], ["O", 0.934, 0.7805, 0.9393], ["O", 0.6809, 0.2818, 0.7723], ["Zr", 0.0783, 0.7079, 0.0345], ["O", 0.3661, 0.7285, 0.1696], ["O", 0.2941, 0.449, 0.0019], ["Mg", 0.806, 0.9631, 0.7132], ["O", 0.2526, 0.4574, 0.5156], ["O", 0.4785, 0.4964, 0.4311], ["Mg", 0.6027, 0.4409, 0.7364], ["O", 0.1878, 0.047, 0.9219], ["O", 0.9542, 0.6684, 0.6037], ["O", 0.7047, 0.4826, 0.352], ["Zr", 0.9062, 0.2261, 0.1105], ["O", 0.5538, 0.3805, 0.9541], ["O", 0.0508, 0.532, 0.9875], ["Zr", 0.8585, 0.2088, 0.7616], ["O", 0.3383, 0.7204, 0.4319]]}, "structure_after_r2scan": {"lattice_angstrom": [[11.207, -0.189, -0.057], [-0.189, 11.279, 0.177], [-0.057, 0.177, 11.18]], "sites_fractional": [["Mg", 0.7923, 0.0568, 0.4703], ["O", 0.3835, 0.9785, 0.4001], ["O", 0.7388, 0.2338, 0.4025], ["Zr", 0.3103, 0.381, 0.3952], ["Zr", 0.1109, 0.359, 0.6247], ["O", 0.8703, 0.2656, 0.9341], ["N", 0.3357, 0.2045, 0.3736], ["Zr", 0.6115, 0.0029, 0.0552], ["Zr", 0.969, 0.7967, 0.4721], ["O", 0.5598, 0.043, 0.2217], ["O", 0.9563, 0.3781, 0.7436], ["O", 0.1152, 0.0332, 0.4406], ["N", 0.5077, 0.26, 0.5768], ["Zr", 0.3711, 0.6, 0.5678], ["O", 0.1229, 0.8159, 0.5768], ["Zr", 0.2328, 0.8276, 0.7413], ["Zr", 0.6176, 0.3604, 0.4578], ["Zr", 0.4, 0.7827, 0.0056], ["O", 0.9672, 0.4204, 0.5115], ["O", 0.5161, 0.0041, 0.5979], ["O", 0.5877, 0.8243, 0.9675], ["O", 0.5144, 0.2781, 0.2295], ["O", 0.0695, 0.3051, 0.0734], ["Zr", 0.8707, 0.5109, 0.6302], ["Zr", 0.3908, 0.1131, 0.2286], ["O", 0.5319, 0.735, 0.6027], ["Mg", 0.768, 0.7893, 0.9957], ["O", 0.2578, 0.9853, 0.6291], ["O", 0.8206, 0.702, 0.3965], ["O", 0.7485, 0.8126, 0.7921], ["N", 0.9042, 0.046, 0.8281], ["Zr", 0.7436, 0.5122, 0.1716], ["Zr", 0.5795, 0.7402, 0.7842], ["Zr", 0.5138, 0.8676, 0.4628], ["Zr", 0.3659, 0.0721, 0.9128], ["Mg", 0.3562, 0.3241, 0.702], ["Mg", 0.2326, 0.8916, 0.4606], ["O", 0.8894, 0.5747, 0.8072], ["O", 0.7568, 0.458, 0.995], ["Zr", 0.923, 0.4435, 0.9174], ["O", 0.3397, 0.4585, 0.23], ["Mg", 0.1687, 0.1654, 0.0569], ["O", 0.2209, 0.737, 0.9352], ["O", 0.2833, 0.6655, 0.7084], ["Zr", 0.1643, 0.4502, 0.1444], ["Mg", 0.3125, 0.5343, 0.8406], ["O", 0.208, 0.4012, 0.7631], ["O", 0.5634, 0.5196, 0.122], ["O", 0.7463, 0.1046, 0.6408], ["Mg", 0.6552, 0.1865, 0.2528], ["Mg", 0.5902, 0.5341, 0.9512], ["O", 0.7512, 0.9139, 0.1159], ["Mg", 0.2484, 0.7219, 0.2879], ["O", 0.0679, 0.8799, 0.7789], ["N", 0.9074, 0.9363, 0.5661], ["Mg", 0.4816, 0.5946, 0.2587], ["O", 0.7788, 0.6836, 0.1459], ["O", 0.3926, 0.1604, 0.7552], ["O", 0.4538, 0.647, 0.9025], ["O", 0.1189, 0.8241, 0.3395], ["Zr", 0.0621, 0.014, 0.6182], ["Zr", 0.5796, 0.1458, 0.7058], ["O", 0.8658, 0.3796, 0.208], ["O", 0.0958, 0.8717, 0.1073], ["O", 0.582, 0.7332, 0.3446], ["Zr", 0.0201, 0.9644, 0.9374], ["O", 0.9654, 0.1692, 0.2955], ["Zr", 0.0536, 0.9738, 0.2495], ["Mg", 0.917, 0.7439, 0.7735], ["N", 0.3548, 0.1955, 0.0556], ["O", 0.6746, 0.9356, 0.4115], ["O", 0.4228, 0.9605, 0.0584], ["O", 0.9936, 0.0701, 0.084], ["O", 0.7249, 0.1717, 0.0955], ["Zr", 0.432, 0.3655, 0.0825], ["O", 0.8981, 0.913, 0.3235], ["Mg", 0.6814, 0.2777, 0.9491], ["Mg", 0.9115, 0.3232, 0.3721], ["O", 0.2001, 0.0837, 0.2148], ["Mg", 0.6716, 0.6186, 0.4532], ["N", 0.7013, 0.4728, 0.5719], ["Mg", 0.144, 0.1844, 0.3493], ["O", 0.1427, 0.3594, 0.315], ["O", 0.0119, 0.1894, 0.6313], ["O", 0.5743, 0.0952, 0.8973], ["O", 0.6486, 0.589, 0.797], ["Zr", 0.7437, 0.8203, 0.282], ["O", 0.4331, 0.4835, 0.7007], ["O", 0.244, 0.2561, 0.5711], ["Zr", 0.3683, 0.1172, 0.5372], ["O", 0.3769, 0.8944, 0.8368], ["O", 0.1393, 0.62, 0.1965], ["O", 0.9405, 0.7846, 0.9519], ["O", 0.6948, 0.2846, 0.7697], ["Zr", 0.0839, 0.7085, 0.0441], ["O", 0.3791, 0.7185, 0.1705], ["O", 0.2871, 0.4561, 0.0092], ["Mg", 0.8015, 0.9543, 0.7092], ["O", 0.2317, 0.4881, 0.5218], ["O", 0.4606, 0.497, 0.4364], ["Mg", 0.6002, 0.4355, 0.7245], ["O", 0.1831, 0.0559, 0.9195], ["O", 0.9223, 0.6785, 0.6077], ["O", 0.6701, 0.4913, 0.3313], ["Zr", 0.9078, 0.2201, 0.1231], ["O", 0.5301, 0.3706, 0.9315], ["O", 0.0398, 0.5327, 0.0157], ["Zr", 0.8687, 0.2038, 0.754], ["O", 0.345, 0.7437, 0.444]]}, "run_times": ["r²SCAN and HSE06 on the channel's crystal in our DFT code (8 atoms): 279 s on 16 vCPUs (AMD EPYC).", "melt, quench and vibrations of the glass with PET-MAD, 6 runs (109 atoms): 969 to 1,098 s each on 4 vCPUs (Intel Xeon).", "r²SCAN relaxation of the glass in our DFT code, 6 runs (109 atoms): 241 to 505 s each on 16 vCPUs (AMD EPYC, Intel Xeon).", "levels of the glass in our DFT code, once with HSE06 and twice with dielectric-dependent PBE0, 6 runs (109 atoms): 255 to 467 s each on 16 vCPUs (AMD EPYC, Intel Xeon).", "melt and quench of the insulator on the channel with PET-MAD, 10 runs (251 atoms): 549 to 1,297 s each on 16 vCPUs (AMD EPYC, Intel Xeon).", "r²SCAN relaxation of the stack in our DFT code, 10 runs (251 atoms): 328 to 954 s each on 16 vCPUs (AMD EPYC, Intel Xeon)."]}